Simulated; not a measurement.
{"formula": "Eu3Ni6Si2", "space_group": "Im-3m", "property": "magnetic moments under pressure", "method": {"name": "r²SCAN, from cells of slightly less and more volume with the shape and atoms relaxed, at 0 K", "program": "dft", "known_error": "In our tests of r²SCAN on three strongly magnetic metals, the net moment's fall with pressure was within 12% of the measured one in two of them, but three times too small in YFe₂, and in 29 crystals whose d ln m/d ln V was 1 or more, another meta-GGA found no magnetic order in half, and typically differed by a factor of two in the rest."}, "notes": ["The remaining notes are on the crystal's structure and ground state.", "r²SCAN puts Eu's filled 4f levels too high, which narrows the gap of a compound of divalent Eu or closes it, and its volume can be 5% too small. It also binds trivalent Eu too weakly, by about 0.6 eV for each Eu atom beyond its usual error, in our test against measurement.", "r²SCAN can choose the wrong magnetic order in a metal."], "structure": {"cell": {"a": 8.844}, "sites": [["Eu", "12e", 0.286, 0, 0], ["Ni", "24h", 0, 0.3277, 0.3277], ["Si", "8c", 0.25, 0.25, 0.25]], "relaxed_in": "r²SCAN", "starting_structure": "a calculated one from the Materials Project"}, "values": {"log_moment_slope_with_log_volume": -0.02, "hydrostatic_bulk_modulus_GPa": 96.6}, "ground_state": {"method": "r²SCAN", "program": "dft", "energy_above_hull_meV_per_atom": 57, "magnetic_order": "antiferromagnetic"}, "notes_on_the_results": {"notes": ["With 2% less and more volume (steps of 0.02 in ln V), and the shape and atoms relaxed, in the same magnetic order, the pressure changes by +2.00 and −1.87 GPa, which is a bulk modulus of 96.6 GPa.", "The integral of the spin density's size, which is 1.98 μB per atom, changes by +0.04% when squeezed and by −0.05% when stretched, so d ln m/d ln V is −0.02."]}, "run_times": {"this_property": ["r²SCAN relaxation in a fixed cell, 3 runs (44 atoms, 128 k-points, spin-polarised): from 60 s (2 steps) to 78 s (3 steps) on 16 vCPUs (AMD EPYC), summing to 3.4 min."]}}